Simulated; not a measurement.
{"formula": "La5CuS8", "space_group": "I-4", "property": "orbital make-up of the electronic states", "method": {"name": "r²SCAN, with Löwdin's projections of the states", "program": "our DFT code", "known_error": "In our tests on 61 crystals, our DFT code and VASP agreed within 0.05 eV on a centre and 1 point on a share nine times in ten, but another choice of orbitals often changes a share by 10 to 60% of itself, and typically moves a centre by 0.1 eV, or by 0.3 for an early metal's d and 0.7 for a metal's p."}, "notes": ["Our DFT code projects the states on free atoms' orbitals, made orthogonal by Löwdin's method, and our own script averages over energy, so counts and shares are approximate.", "A shell's centre is the mean energy of the middle 80% of its filled states, over all its element's atoms, and its marks are the means around their 10% and 90% points. Its count includes its share of the bonds, so a formally empty shell has one too.", "Energies are from the valence-band top, and states are counted down to −12 eV, or −17 for La 5d and S 3p. A shell may have gaps between its marks, so its centre is a mean and needn't be a level. Weight in a distant band can pull a mark far out, and the centre too.", "The shares of the highest filled and the lowest empty state are means over any states that are degenerate with them. Those within 0.3 eV can differ, since a flatter band nearby can outweigh that state.", "The rest of the states lies in shells that aren't named, such as most elements' outer s, or in no orbital, as between the atoms. Most metals' empty p shells aren't projected on, so their neighbours' counts and shares take in part of that weight.", "The d shell of La is wide enough to take in part of the neighbours' states, so its weight in the filled states can be too high.", "The f shell of La is empty in the free atom, so its count is mixed in from other states, and its weight in the filled states depends much on the projection.", "r²SCAN puts the empty f levels of La too low, so their share of the lowest empty states can be too high.", "The remaining notes are on the crystal's structure and ground state.", "r²SCAN puts Cu's and Ag's filled d levels too high, so such a compound's gap is typically 0.6 to 1.1 eV too narrow, and can close."], "values": {"filled_shells": {"La 5d": {"electrons_per_atom": 1.8, "centre_eV": null, "lower_mark_eV": null, "upper_mark_eV": -1.8}, "La 4f": {"electrons_per_atom": 0.2, "centre_eV": -2.23, "lower_mark_eV": -3.7, "upper_mark_eV": -1.0}, "Cu 3d": {"electrons_per_atom": 9.9, "centre_eV": -0.9, "lower_mark_eV": -2.2, "upper_mark_eV": -0.4}, "S 3p": {"electrons_per_atom": 4.7, "centre_eV": -2.82, "lower_mark_eV": -4.2, "upper_mark_eV": -1.5}}, "shares_within_0.3_eV_of_the_valence_band_top_percent": {"Cu 3d": 62, "S 3p": 27, "La 5d": 6, "La 4f": 2, "the rest": 3}, "shares_within_0.3_eV_of_the_conduction_band_bottom_percent": {"La 5d": 66, "La 4f": 17, "S 3p": 8, "Cu 3d": 1, "the rest": 7}, "shares_of_the_highest_filled_state_percent": {"Cu 3d": 58, "S 3p": 32, "La 5d": 5, "La 4f": 2, "the rest": 3}, "shares_of_the_lowest_empty_state_percent": {"La 5d": 72, "La 4f": 14, "S 3p": 6, "Cu 3d": 2, "the rest": 5}}, "structure": {"cell": {"a": 8.612, "c": 8.863}, "sites": [["La", "2a", 0, 0, 0], ["La", "8g", 0.1329, 0.2497, 0.6167], ["Cu", "2c", 0, 0.5, 0.25], ["S", "8g", 0.062, 0.1955, 0.2934], ["S", "8g", 0.0787, 0.3163, 0.9295]], "relaxed_in": "r²SCAN", "starting_structure": "a calculated one from the Alexandria database"}, "ground_state": {"method": "r²SCAN", "program": "our DFT code", "energy_above_hull_meV_per_atom": 103, "magnetic_order": "none"}, "notes_on_the_results": {"notes": ["Part of La 5d lies far down, among the s bands, which pull its lower mark down to −12.3 eV, and can pull its centre too, which comes out at −4.10 eV, so neither is given as a value."]}, "run_times": {"this_property": ["Our DFT code, r²SCAN single point with density of states (14 atoms, 4×4×4 k-mesh, 9×9×9 k-mesh for the density of states): 31 s on 16 vCPUs (AMD EPYC)."]}}